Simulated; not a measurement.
{"formula": "C13H10N4O", "space_group": "P-1", "property": "Bader charges", "method": {"name": "r²SCAN+rVV10, with Bader's analysis of the density", "program": "our DFT code", "known_error": "In our tests on over 100 crystals, our DFT code's and VASP's mean charges of an element differed by 0.01 e in the median, and by about 0.3 e at most, in perchlorates, where our DFT code's match a calculation with all the electrons."}, "notes": ["Sites are numbered by element in the order of the structure's list, and are given only where an element's atoms differ by 0.05 e or more.", "A Bader charge is not an oxidation state: in a salt it's usually smaller, and in an alloy it also counts how the atoms share the space.", "Our own script averages the atoms' charges, and gives any maximum of the density on a bond between two like atoms of a non-metal or metalloid to those atoms.", "The remaining notes are on the crystal's structure and ground state.", "In a crystal of molecules, the gap in r²SCAN+rVV10 was typically 35 to 45% narrower than by G₀W₀ in our tests."], "values": {"mean_charges_e": {"C": 0.36, "H": 0.08, "O": -1.24, "N": -1.07}, "charges_of_unlike_sites_e": {"C1": 0.04, "C2": 1.07, "C3": 0.34, "C4": 0.02, "C5": 0.02, "C6": -0.03, "C7": 0.36, "C8": 0.92, "C9": 0.41, "C10": 0.0, "C11": 0.02, "C12": 1.45, "C13": 0.1, "H1": 0.14, "H2": 0.06, "H3": 0.02, "H4": 0.12, "H5": 0.05, "H6": 0.07, "H7": 0.11, "H8": 0.12, "H9": 0.12, "H10": 0.03, "N1": -1.31, "N2": -1.3, "N3": -0.73, "N4": -0.94}, "mean_basin_volumes_Å3": {"C": 9.3, "H": 6.2, "O": 16.7, "N": 14.6}}, "structure": {"cell": {"a": 4.747, "b": 8.028, "c": 14.185, "alpha": 78.48, "beta": 85.68, "gamma": 77.82}, "sites": [["C", "2i", 0.0121, 0.5011, 0.2993], ["C", "2i", 0.024, 0.5987, 0.2046], ["C", "2i", 0.1519, 0.1582, 0.9242], ["C", "2i", 0.2123, 0.449, 0.6373], ["C", "2i", 0.2307, 0.8432, 0.7447], ["C", "2i", 0.2504, 0.2401, 1.0003], ["C", "2i", 0.2593, 0.3663, 0.3032], ["C", "2i", 0.3422, 0.7497, 0.3905], ["C", "2i", 0.3594, 0.706, 0.8119], ["C", "2i", 0.358, 0.8766, 0.652], ["C", "2i", 0.3863, 0.2266, 0.372], ["C", "2i", 0.4239, 0.2094, 0.7695], ["C", "2i", 0.4245, 0.3064, 0.6708], ["H", "2i", 0.0298, 0.9247, 0.7635], ["H", "2i", 0.0744, 0.8515, 0.0649], ["H", "2i", 0.1149, 0.3671, 0.003], ["H", "2i", 0.2232, 0.52, 0.5641], ["H", "2i", 0.2428, 0.1562, 0.0709], ["H", "2i", 0.2821, 0.0294, 0.9233], ["H", "2i", 0.2511, 0.9837, 0.5993], ["H", "2i", 0.2805, 0.2026, 0.4424], ["H", "2i", 0.278, 0.6689, 0.8847], ["H", "2i", 0.4709, 0.2591, 0.9836], ["O", "2i", 0.3796, 0.91, 0.1979], ["N", "2i", 0.1537, 0.7919, 0.4431], ["N", "2i", 0.1806, 0.2586, 0.827], ["N", "2i", 0.2499, 0.5374, 0.1511], ["N", "2i", 0.3918, 0.3956, 0.2128]], "relaxed_in": "r²SCAN+rVV10", "starting_structure": "a measured one from the Crystallography Open Database"}, "ground_state": {"method": "r²SCAN+rVV10", "program": "our DFT code", "energy_above_hull_meV_per_atom": 234, "magnetic_order": "none"}, "notes_on_the_results": {"notes": ["The remaining notes are on the crystal's structure and ground state.", "Its volume ends 7% smaller than in the measured structure from which it began. The calculation leaves out thermal and zero-point expansion."]}, "run_times": {"this_property": ["Our DFT code, r²SCAN+rVV10 single point with Bader charges (56 atoms, 96 k-points): 55 s on 16 vCPUs (AMD EPYC)."]}}